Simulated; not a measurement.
{"formula": "Ta3V(PO4)6", "space_group": "P1", "property": "Bader charges", "method": {"name": "r²SCAN+U (U = 1 eV on V), with Bader's analysis of the density", "program": "our DFT code", "known_error": "In our tests on over 100 crystals, our DFT code's and VASP's mean charges of an element differed by 0.01 e in the median, and by about 0.3 e at most, in perchlorates, where our DFT code's match a calculation with all the electrons."}, "notes": ["Sites are numbered by element in the order of the structure's list, and are given only where an element's atoms differ by 0.05 e or more.", "A Bader charge is not an oxidation state: in a salt it's usually smaller, and in an alloy it also counts how the atoms share the space.", "Our own script averages the atoms' charges, and gives any maximum of the density on a bond between two like atoms of a non-metal or metalloid to those atoms.", "The values leave out spin–orbit coupling.", "The remaining notes are on the crystal's structure and ground state.", "In our tests on oxides, the gap in r²SCAN with a U missed measured ones by 0.5 eV on average, and was about as often too wide as too narrow.", "r²SCAN+U can choose the wrong magnetic order, or give one to a crystal that really has none.", "With a U, an order of the d orbitals can distort a crystal far more than it really does."], "caution": "The crystal's structure or ground state is in some doubt; see the notes after the results.", "values": {"mean_charges_e": {"Ta": 3.18, "V": 2.13, "P": 3.92, "O": -1.47}, "charges_of_unlike_sites_e": {"O1": -1.46, "O2": -1.44, "O3": -1.47, "O4": -1.46, "O5": -1.45, "O6": -1.47, "O7": -1.5, "O8": -1.44, "O9": -1.51, "O10": -1.46, "O11": -1.5, "O12": -1.44, "O13": -1.47, "O14": -1.44, "O15": -1.51, "O16": -1.47, "O17": -1.5, "O18": -1.51, "O19": -1.45, "O20": -1.44, "O21": -1.47, "O22": -1.47, "O23": -1.45, "O24": -1.44}, "mean_basin_volumes_Å3": {"Ta": 8.9, "V": 7.8, "P": 2.8, "O": 16.3}}, "structure": {"cell": {"a": 8.638, "b": 8.641, "c": 8.936, "alpha": 61.14, "beta": 61.14, "gamma": 60.02}, "sites": [["Ta", "1a", 0, 0, 0], ["Ta", "1a", 0.2139, 0.2167, 0.3543], ["Ta", "1a", 0.7155, 0.7182, 0.8493], ["V", "1a", 0.5013, 0.5, 0.4969], ["P", "1a", 0.1117, 0.3924, 0.6738], ["P", "1a", 0.3251, 0.8847, 0.1815], ["P", "1a", 0.3905, 0.8224, 0.6748], ["P", "1a", 0.6085, 0.3269, 0.1808], ["P", "1a", 0.8204, 0.1133, 0.6739], ["P", "1a", 0.8835, 0.6086, 0.1829], ["O", "1a", 0.0001, 0.1242, 0.51], ["O", "1a", 0.0579, 0.4272, 0.2065], ["O", "1a", 0.0667, 0.2273, 0.8425], ["O", "1a", 0.1171, 0.3671, 0.5117], ["O", "1a", 0.1422, 0.9412, 0.1472], ["O", "1a", 0.2292, 0.8598, 0.8469], ["O", "1a", 0.2896, 0.4022, 0.6505], ["O", "1a", 0.3091, 0.0555, 0.2109], ["O", "1a", 0.3445, 0.7108, 0.3404], ["O", "1a", 0.36, 0.0065, 0.5155], ["O", "1a", 0.3991, 0.6609, 0.6483], ["O", "1a", 0.4249, 0.3091, 0.2116], ["O", "1a", 0.4903, 0.8617, 0.0071], ["O", "1a", 0.5723, 0.7864, 0.6998], ["O", "1a", 0.6077, 0.3447, 0.3392], ["O", "1a", 0.6375, 0.4941, 0.0081], ["O", "1a", 0.6531, 0.2888, 0.6557], ["O", "1a", 0.7141, 0.5992, 0.3466], ["O", "1a", 0.7698, 0.1455, 0.144], ["O", "1a", 0.7862, 0.9409, 0.7003], ["O", "1a", 0.8548, 0.6413, 0.0113], ["O", "1a", 0.8649, 0.0646, 0.8421], ["O", "1a", 0.9374, 0.7718, 0.1469], ["O", "1a", 0.9403, 0.5721, 0.703]], "relaxed_in": "r²SCAN+U (U = 1 eV on V)", "starting_structure": "a guess, made by putting other elements into another crystal's structure, and relaxing or resizing it with learned potentials"}, "ground_state": {"method": "r²SCAN+U", "program": "our DFT code", "energy_above_hull_meV_per_atom": 0, "magnetic_order": "ferromagnetic", "kind_of_order_is_decided_in_this_method": false}, "notes_on_the_results": {"notes": ["The basins leave out 8% of the cell, where the density is under 0.001 electrons per bohr³.", "The remaining notes are on the crystal's structure and ground state.", "The crystal's structure is within 0.1 Å of space group R3.", "The crystal's relaxation began in space group R3 with 34 atoms in the primitive cell, and didn't keep that symmetry.", "The magnetic order is undecided, since the lowest states are too close to rank with confidence. The spins lie 8.6 Å or more apart and hardly couple, so they would be paramagnetic at all but the lowest temperatures."]}, "run_times": {"this_property": ["Our DFT code, r²SCAN+U single point with Bader charges (34 atoms, 120 k-points, spin-polarised): 3.0 min on 16 vCPUs (AMD EPYC)."]}}